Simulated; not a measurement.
{"title": "The residual resistivity of amorphous Ti45N30O25", "composition, at.%": {"Ti": 45.0, "N": 30.0, "O": 25.0}, "series": ["The residual resistivity of amorphous Ti–N–O with Ti:N about 3:2", "The residual resistivity of amorphous Ti–N–O with about 25 at.% O"], "method": "The Kubo–Greenwood formula, summed by our own script on the levels and velocities of plane-wave PAW DFT in VASP 6.6.1, in r²SCAN, PBEsol and LDA, all on structures that PBEsol relaxed at 520 eV on 2×2×2 k-points. Each method has one self-consistent run on each cell, on 8 other inequivalent k-points, at 400 eV, with a Gaussian smearing of 0.1 eV and the PBE PAW datasets N, O and Ti_pv. The runs have no spin, and no moments were tried. A periodic cell conducts perfectly by itself, so each one's conductivity, as a mean over directions, was summed with an added scattering rate η of 0.1 to 0.5 eV (a Lorentzian's half width), and fitted to 1/(ρ + aη) + cη. The result is the cells' mean ρ, and the extrapolation is our own. The atoms are at rest, so it leaves out phonons, as well as grain boundaries, surfaces, spin–orbit coupling and localisation beyond the cell.", "structures found by": "Three glasses of 140 atoms in a cube were quenched on the learned potential PET-MAD-XS, which has no spin, with every mass set to 40 u. Each random packing was held at 4200 K for 4 ps, cooled to 1260 K at a fixed volume, in 20 ps, and then further at zero pressure. The learned potential PET-MAD relaxed its atoms, and PBEsol then relaxed those and its volume. That is a far faster quench than any real one, and a deposited film may be less dense, differently ordered, partly crystalline or of several phases.", "our tests": "We haven't tested the size of the glass's cell, or the speed of its quench.", "lab check": "This method missed its lab check on glasses. r²SCAN (or PBEsol, for one with moments) was off by a factor of 1.5 on average, where our limit for passing is 1.35, against the measured resistivities of 14 amorphous alloys of transition metals with Si, Al or N. It was too low for 12 of them, and sevenfold too low for the richest in Si. It also put two of Ti with Si in the wrong order, among three pairs that differ only in composition. All were of two elements, only one had N, and none had Cu, Ru, Rh, Ir, B, C, O or two transition metals.", "doubts": ["Some of these results are doubtful; see the notes after them."], "results": {"r²SCAN": {"the residual resistivity, in µΩ·cm": 349, "the same from each cell alone, µΩ·cm": [330, 343, 375], "the same from η of 0.2 to 0.6 eV, µΩ·cm": 344, "states at the Fermi level, per eV and atom": 0.4}, "PBEsol": {"the residual resistivity, in µΩ·cm": 325, "the same from each cell alone, µΩ·cm": [308, 322, 345], "the same from η of 0.2 to 0.6 eV, µΩ·cm": 320, "states at the Fermi level, per eV and atom": 0.43}, "LDA": {"the residual resistivity, in µΩ·cm": 320, "the same from each cell alone, µΩ·cm": [303, 318, 340], "the same from η of 0.2 to 0.6 eV, µΩ·cm": 316, "states at the Fermi level, per eV and atom": 0.44}}, "the methods' range, as % of their mean": 9, "each element's rough share of the states at the Fermi level within the atoms' spheres, in r²SCAN, %": {"Ti": 92, "N": 4, "O": 4}, "the relaxed cells, in PBEsol": {"density, g/cm³": 4.61, "shortest and typical distance from an atom of the first element to the nearest of the second, Å": {"O–O": [2.38, 2.58], "O–N": [2.37, 2.66], "O–Ti": [1.8, 1.95], "N–N": [2.46, 2.76], "N–Ti": [1.81, 1.96], "Ti–Ti": [2.55, 2.77]}}, "the first cell": {"vectors, Å": [[11.418, 0.0, 0.0], [0.0, 11.418, 0.0], [0.0, 0.0, 11.418]], "atoms, Å": [["N", 4.51, 6.67, 5.1], ["N", 1.17, 2.75, 6.43], ["N", 4.02, 2.1, 0.18], ["N", 11.38, 11.19, 2.85], ["N", 1.01, 8.76, 7.59], ["N", 4.21, 9.5, 6.0], ["N", 10.43, 5.45, 9.77], ["N", 5.0, 4.05, 9.85], ["N", 8.13, 5.55, 3.84], ["N", 6.83, 8.08, 1.13], ["N", 2.95, 4.02, 2.13], ["N", 2.84, 10.78, 9.88], ["N", 10.48, 1.07, 5.7], ["N", 6.96, 2.08, 11.04], ["N", 4.44, 0.95, 2.91], ["N", 5.5, 11.06, 0.72], ["N", 6.51, 5.12, 6.3], ["N", 5.12, 3.81, 4.0], ["N", 3.74, 7.04, 8.13], ["N", 7.08, 2.17, 2.59], ["N", 3.34, 1.89, 8.88], ["N", 9.12, 7.21, 7.91], ["N", 4.25, 1.98, 5.49], ["N", 5.13, 8.54, 9.79], ["N", 11.02, 6.25, 3.65], ["N", 1.28, 5.02, 8.51], ["N", 5.92, 6.1, 2.71], ["N", 8.54, 4.49, 1.49], ["N", 1.93, 7.86, 10.16], ["N", 9.03, 8.14, 2.53], ["N", 0.65, 6.02, 0.88], ["N", 9.21, 0.82, 0.17], ["N", 1.95, 8.24, 4.89], ["N", 9.27, 4.52, 7.07], ["N", 3.75, 4.15, 7.13], ["N", 2.68, 5.19, 10.84], ["N", 6.64, 9.8, 7.23], ["N", 1.72, 1.83, 3.68], ["N", 7.46, 8.34, 4.88], ["N", 8.43, 11.38, 9.25], ["N", 0.91, 8.75, 1.85], ["N", 5.5, 11.4, 9.47], ["O", 2.89, 10.27, 3.65], ["O", 10.68, 8.79, 4.54], ["O", 8.76, 11.12, 3.89], ["O", 8.02, 8.57, 10.23], ["O", 6.38, 7.22, 7.54], ["O", 3.78, 8.87, 0.84], ["O", 5.27, 9.15, 3.19], ["O", 2.58, 11.35, 1.12], ["O", 9.45, 6.9, 0.45], ["O", 6.1, 2.08, 7.75], ["O", 8.11, 0.8, 6.6], ["O", 0.73, 6.2, 6.51], ["O", 2.67, 0.23, 6.53], ["O", 10.03, 2.27, 8.3], ["O", 10.02, 3.18, 10.97], ["O", 3.03, 6.83, 2.48], ["O", 9.66, 1.83, 2.69], ["O", 5.95, 4.09, 1.01], ["O", 11.1, 10.8, 8.5], ["O", 2.29, 4.88, 4.59], ["O", 9.86, 3.45, 4.66], ["O", 0.58, 11.25, 10.72], ["O", 0.0, 3.89, 2.14], ["O", 9.4, 9.83, 6.7], ["O", 5.96, 0.1, 4.86], ["O", 7.83, 10.42, 1.51], ["O", 0.76, 10.57, 5.42], ["O", 4.97, 6.41, 0.08], ["O", 10.59, 8.82, 9.86], ["O", 1.18, 1.95, 0.91], ["O", 7.26, 2.68, 5.38], ["O", 10.25, 9.96, 0.75], ["O", 7.46, 6.02, 10.01], ["O", 1.42, 2.89, 10.13], ["O", 7.84, 3.71, 9.07], ["Ti", 10.18, 10.61, 5.06], ["Ti", 9.47, 11.37, 1.97], ["Ti", 3.05, 3.94, 9.18], ["Ti", 0.97, 6.06, 10.24], ["Ti", 1.39, 3.97, 0.55], ["Ti", 2.32, 1.2, 10.74], ["Ti", 9.74, 0.36, 7.61], ["Ti", 10.53, 8.79, 7.93], ["Ti", 1.82, 7.06, 8.06], ["Ti", 5.51, 3.33, 6.36], ["Ti", 8.82, 1.64, 4.68], ["Ti", 0.19, 1.8, 2.52], ["Ti", 1.24, 9.68, 9.49], ["Ti", 8.76, 1.99, 9.97], ["Ti", 7.32, 9.12, 2.91], ["Ti", 2.99, 2.21, 6.96], ["Ti", 11.22, 3.62, 9.42], ["Ti", 10.04, 10.84, 10.36], ["Ti", 3.76, 0.02, 8.4], ["Ti", 8.21, 4.42, 5.46], ["Ti", 9.87, 4.69, 3.14], ["Ti", 6.48, 7.56, 10.7], ["Ti", 5.66, 1.54, 1.27], ["Ti", 10.84, 7.34, 1.92], ["Ti", 6.05, 9.76, 5.34], ["Ti", 7.88, 6.44, 1.92], ["Ti", 6.91, 0.13, 8.04], ["Ti", 10.61, 2.94, 6.45], ["Ti", 9.41, 7.15, 9.85], ["Ti", 5.04, 8.62, 7.81], ["Ti", 1.04, 9.64, 3.64], ["Ti", 2.21, 9.65, 6.4], ["Ti", 7.14, 0.03, 10.93], ["Ti", 6.52, 6.5, 4.7], ["Ti", 5.77, 1.92, 4.03], ["Ti", 3.77, 8.35, 4.4], ["Ti", 9.2, 7.28, 4.21], ["Ti", 4.47, 10.09, 10.74], ["Ti", 5.1, 2.01, 9.92], ["Ti", 1.4, 5.44, 2.79], ["Ti", 3.14, 3.15, 4.22], ["Ti", 2.94, 1.88, 1.89], ["Ti", 3.99, 0.1, 4.84], ["Ti", 1.04, 1.09, 5.36], ["Ti", 8.64, 8.82, 0.67], ["Ti", 1.83, 4.58, 6.57], ["Ti", 0.35, 7.32, 5.1], ["Ti", 4.15, 10.63, 2.03], ["Ti", 5.05, 7.56, 1.77], ["Ti", 4.13, 4.28, 0.39], ["Ti", 6.71, 4.18, 10.62], ["Ti", 3.71, 7.0, 10.08], ["Ti", 2.07, 7.58, 0.9], ["Ti", 7.94, 8.35, 6.81], ["Ti", 8.4, 2.49, 1.18], ["Ti", 10.24, 4.99, 0.32], ["Ti", 7.76, 5.62, 7.98], ["Ti", 6.75, 4.26, 2.8], ["Ti", 4.14, 5.48, 3.49], ["Ti", 8.05, 2.68, 7.42], ["Ti", 0.71, 10.56, 1.11], ["Ti", 10.66, 5.74, 7.75], ["Ti", 4.77, 5.91, 6.87]]}, "notes_on_the_results": {"doubts": ["Above about 300 µΩ·cm, localisation and the functionals' too small gaps matter, so the true value may be far higher."]}, "run_times": ["melting and quenching, on the learned potential PET-MAD-XS, 3 runs (140 atoms): 1,217 to 1,273 s each on 4 vCPUs (AMD EPYC).", "relaxations with the learned potential PET-MAD, and not DFT, 3 runs (140 atoms): 28 to 41 s each on 4 vCPUs (AMD EPYC).", "PBEsol relaxation, in VASP, 6 runs (140 atoms): 365 to 3,176 s each on 32 vCPUs (AMD EPYC).", "r²SCAN single point with optical matrix elements, in VASP, 3 runs (140 atoms): 1,321 to 1,564 s each on 32 vCPUs (AMD EPYC).", "PBEsol single point with optical matrix elements, in VASP, 3 runs (140 atoms): 786 to 1,364 s each on 32 vCPUs (AMD EPYC, Intel Xeon).", "LDA single point with optical matrix elements, in VASP, 3 runs (140 atoms): 612 to 1,207 s each on 32 vCPUs (AMD EPYC)."]}